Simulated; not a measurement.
{"material": "amorphous SiO₂/largely crystalline HfO₂ with an oxide layer of 75% Ce and 25% Al", "family": "dipole layers between amorphous silica and largely crystalline hafnia", "design": {"dopant": "Al", "codopant": "Ce", "share": 75}, "added_cations_1e14_per_cm2": {"Al": 1.81, "Ce": 5.44}, "method": "Learned potentials made this structure. NEP89 quenched the two films, and PET-MAD relaxed them, and then, with every mass set to 25 u, melted the middle of the stack at 5000 K, held it at 3200 K for 4.5 ps, cooled it to 1400 K in 9 ps and then to 100 K, and relaxed it. r²SCAN at 500 eV (PAW, Γ point, dipole correction) then relaxed it for up to 12 steps, towards 0.12 eV/Å. Atoms tagged 0 stayed where the potentials put them, and those tagged 2 moved as one body. The undoped stacks' and crystalline oxides' values were calculated beforehand in the DFT code, with the same PAW files. A threshold shift is the vacuum step of a blank, which is the same stack with a layer of HfO₂, less this stack's.", "check_against_measurements": "This method missed its check: for six elements, differences between mean shifts were 0.32 V off, where 0.25 was allowed and predicting no change gives 0.44. That supports a large change's direction, and not its size. The other quantities are unchecked. Measured with Al alone, in other stacks: +40 mV for each 10¹⁴/cm² (Suarez-Segovia et al., IEEE Electron Device Letters), and +0.12 V for 0.56 nm of its oxide (Zheng et al., IEEE Transactions on Electron Devices, 2022). No measured shift was compared for Ce.", "limits": "There is no silicon channel, gate metal or fixed charge, and the layer was put at the interface by hand. The potentials have no explicit long-range electrostatics. PET-MAD's energies favour large dipoles more than r²SCAN's do, so it probably exaggerates differences between layers. The slab's free faces can set its gap. The melt's height is fixed by an assumed volume for each oxide, which the added thickness mostly repeats.", "note": "This is one small glass. Its step scatters from glass to glass by 0.6 to 1.2 V, depending on the layer, so only the mean of many is a prediction. A state's shares are as the DFT code divides it among the atoms, and another division would give other shares.", "zero_of_the_shifts": "The blank only adds HfO₂ to HfO₂, which should shift nothing, yet its vacuum step lies 0.26 ± 0.05 V from that of the stack with no layer, for an unknown cause. So the zero of these shifts is unsure by about that much, and those from the blank were mostly more negative than the measured ones.", "threshold_shift_of_all_cells_V": {"mean": -0.369, "standard_error": 0.062, "cells": 121, "mean_from_the_stack_with_no_layer": -0.102}, "left_out_of_the_mean_because": "the gap was under 0.2 eV", "r2SCAN": {"vacuum_step_hafnia_less_silica_eV": 0.185, "slab_gap_eV": 0.042, "highest_filled_state_shares": {"O": 0.96, "Si": 0.0, "Hf": 0.04, "Ce": 0.0, "Al": 0.0}, "lowest_empty_state_shares": {"O": 0.02, "Si": 0.0, "Hf": 0.0, "Ce": 0.97, "Al": 0.0}, "threshold_shift_V": -1.574, "largest_force_left_eV_per_angstrom": 0.089, "dopants": {"Al": {"effective_coordination_number": 4.16, "oxygen_bond_angstrom": 1.795, "share_of_its_oxygens_on_Si": 0.22, "share_of_its_oxygens_on_Hf": 1.0}, "Ce": {"effective_coordination_number": 3.97, "oxygen_bond_angstrom": 2.165, "share_of_its_oxygens_on_Si": 0.32, "share_of_its_oxygens_on_Hf": 0.68}}, "Si_O_Si_bridges": 43, "oxygens_on_one_Si": 11, "O_O_bonds": 0}, "structure_from_the_learned_potentials": {"cell_angstrom": [10.5, 10.5, 29.0], "elements": "O O O Si O O Si Si O O O O O O Si O O Si Si O O O Si O O Si Si Si Si O O O Si Si O O O O O O O O O Si O Si O O O O O O Si Si Si O Si O Si O Si O O Si O Si Si O O O O O O O Hf O O O Hf O O O Hf O O O O Hf Hf Hf O Hf Hf Hf O Hf Hf O Hf O Hf Hf O O O Hf Hf O O O O O Hf O O O Hf O O O Hf Hf O Hf O Hf Hf O O O O O O O O O Hf O O O O O O O Ce O O Ce O Ce Ce O O O O O O Ce O Al O O O O Al Ce O", "tags": "00101011101100111000011000001111010101111000110011001100011111110000110021212221121112122211212111211121221221111212221222212111111222112222121211111111111111111111111", "positions_angstrom": [[1.993, 1.491, 8.75], [4.124, 2.274, 7.353], [5.37, 7.656, 15.426], [9.264, 4.665, 5.829], [8.858, 9.446, 10.198], [5.684, 2.677, 5.322], [4.783, 9.669, 9.396], [1.866, 2.988, 11.97], [7.963, 1.32, 9.999], [8.797, 4.752, 7.384], [4.062, 10.432, 12.619], [0.729, 5.577, 9.184], [2.145, 7.383, 7.813], [10.11, 0.345, 8.506], [8.055, 5.51, 11.783], [9.889, 8.178, 12.235], [3.552, 3.634, 9.51], [0.971, 0.713, 7.743], [4.201, 2.12, 5.748], [4.209, 0.537, 5.385], [8.827, 8.846, 5.839], [2.17, 1.415, 11.628], [8.627, 0.096, 9.089], [0.707, 1.694, 6.46], [6.186, 9.282, 5.818], [2.077, 8.446, 6.581], [9.853, 7.606, 6.148], [4.667, 9.713, 6.206], [6.609, 1.273, 10.912], [4.873, 7.72, 12.463], [2.558, 9.648, 14.915], [6.627, 4.428, 9.192], [0.854, 7.152, 8.778], [8.234, 1.038, 13.558], [7.365, 2.613, 7.453], [8.496, 5.673, 13.34], [4.688, 10.034, 7.795], [3.33, 9.927, 10.081], [9.376, 5.581, 10.892], [0.918, 8.05, 10.088], [1.726, 9.382, 12.115], [10.065, 7.369, 7.775], [2.804, 2.816, 5.174], [7.881, 3.848, 8.37], [5.82, 0.137, 10.131], [8.807, 9.281, 11.803], [1.689, 9.894, 7.185], [1.978, 3.761, 7.451], [9.616, 4.721, 20.212], [6.818, 6.429, 11.207], [3.549, 8.567, 5.905], [7.71, 10.076, 7.842], [2.854, 10.429, 11.558], [10.307, 4.543, 10.026], [2.926, 2.761, 8.32], [8.186, 3.61, 5.156], [1.425, 3.113, 6.066], [5.422, 8.231, 9.923], [7.82, 4.218, 13.886], [8.452, 4.659, 15.49], [6.068, 7.889, 11.419], [6.148, 1.842, 15.854], [6.927, 1.042, 12.54], [0.929, 8.013, 11.711], [9.304, 6.249, 5.412], [7.235, 2.443, 5.83], [7.643, 9.903, 6.231], [7.726, 0.898, 5.54], [7.344, 4.067, 12.097], [0.848, 3.634, 10.876], [0.268, 4.088, 5.496], [0.856, 7.983, 5.597], [8.304, 4.759, 23.792], [9.804, 7.946, 20.149], [1.76, 3.007, 23.416], [10.454, 7.818, 17.415], [8.302, 1.26, 23.787], [0.288, 10.008, 22.03], [9.675, 8.257, 22.317], [5.528, 6.632, 18.561], [2.916, 7.113, 14.923], [0.286, 3.009, 22.028], [10.467, 6.042, 19.019], [3.605, 2.613, 18.216], [1.636, 7.09, 19.467], [3.011, 10.014, 21.832], [3.227, 5.671, 17.741], [1.761, 10.008, 23.418], [1.761, 6.506, 23.411], [7.011, 6.507, 23.419], [8.269, 7.635, 15.764], [2.311, 3.653, 17.19], [4.427, 8.259, 22.314], [4.22, 8.729, 14.127], [3.055, 8.26, 23.784], [0.605, 8.984, 19.052], [7.231, 3.348, 16.514], [7.17, 8.505, 19.752], [7.007, 3.007, 23.416], [6.295, 4.036, 14.491], [7.253, 6.533, 19.538], [8.936, 9.251, 16.525], [0.612, 1.258, 23.844], [2.331, 8.936, 17.67], [3.055, 4.757, 23.782], [9.674, 1.258, 22.316], [8.464, 3.043, 19.684], [5.864, 8.261, 23.844], [5.537, 3.006, 22.026], [9.257, 0.153, 12.635], [9.275, 1.26, 20.237], [1.593, 0.127, 19.583], [1.516, 8.22, 16.003], [3.013, 6.509, 21.828], [4.176, 8.368, 20.146], [5.539, 6.509, 22.03], [4.422, 1.257, 22.316], [0.614, 4.76, 23.842], [1.164, 2.186, 16.347], [8.262, 10.008, 21.833], [7.01, 10.008, 23.416], [9.673, 4.758, 22.317], [8.305, 8.258, 23.79], [5.21, 3.138, 19.385], [0.614, 8.255, 23.842], [3.593, 6.527, 19.58], [7.861, 10.359, 19.539], [8.668, 2.907, 17.72], [8.512, 2.6, 13.952], [3.306, 1.809, 14.802], [4.24, 4.728, 20.211], [8.261, 6.508, 21.834], [0.289, 6.507, 22.022], [5.862, 4.758, 23.841], [4.533, 1.348, 20.247], [0.801, 4.622, 17.999], [4.426, 4.757, 22.312], [5.861, 1.257, 23.842], [3.008, 3.003, 21.829], [3.053, 1.259, 23.792], [6.908, 4.427, 19.839], [8.259, 3.011, 21.832], [5.347, 10.225, 14.761], [5.541, 10.009, 22.023], [1.733, 5.346, 14.044], [5.501, 2.418, 11.144], [0.119, 9.677, 15.513], [1.289, 1.029, 14.739], [9.482, 10.001, 18.358], [3.518, 10.314, 19.308], [4.814, 5.98, 16.373], [1.089, 3.054, 13.407], [8.067, 0.176, 14.944], [3.257, 3.838, 12.256], [6.847, 1.712, 19.338], [1.567, 6.694, 12.346], [3.071, 4.439, 15.453], [4.926, 1.951, 13.796], [8.604, 6.092, 18.004], [6.514, 0.171, 15.923], [5.748, 4.095, 17.5], [7.17, 10.045, 17.378], [7.263, 8.825, 12.061], [0.342, 6.306, 15.412], [9.148, 6.198, 16.142], [5.06, 4.424, 10.704], [9.193, 3.547, 9.377]]}, "structure_after_r2SCAN": {"cell_angstrom": [10.5, 10.5, 29.0], "elements": "O O O Si O O Si Si O O O O O O Si O O Si Si O O O Si O O Si Si Si Si O O O Si Si O O O O O O O O O Si O Si O O O O O O Si Si Si O Si O Si O Si O O Si O Si Si O O O O O O O Hf O O O Hf O O O Hf O O O O Hf Hf Hf O Hf Hf Hf O Hf Hf O Hf O Hf Hf O O O Hf Hf O O O O O Hf O O O Hf O O O Hf Hf O Hf O Hf Hf O O O O O O O O O Hf O O O O O O O Ce O O Ce O Ce Ce O O O O O O Ce O Al O O O O Al Ce O", "tags": "00101011101100111000011000001111010101111000110011001100011111110000110021212221121112122211212111211121221221111212221222212111111222112222121211111111111111111111111", "positions_angstrom": [[1.993, 1.491, 8.75], [4.124, 2.274, 7.353], [5.095, 7.642, 15.515], [9.264, 4.665, 5.829], [8.833, 9.442, 10.199], [5.684, 2.677, 5.322], [4.757, 9.625, 9.383], [1.82, 2.923, 11.902], [7.929, 1.31, 9.993], [8.797, 4.752, 7.384], [3.984, 10.368, 12.56], [0.742, 5.58, 9.177], [2.145, 7.383, 7.813], [10.11, 0.345, 8.506], [8.03, 5.442, 11.735], [9.841, 8.136, 12.22], [3.554, 3.636, 9.501], [0.971, 0.713, 7.743], [4.201, 2.12, 5.748], [4.209, 0.537, 5.385], [8.827, 8.846, 5.839], [2.133, 1.372, 11.519], [8.623, 0.094, 9.089], [0.707, 1.694, 6.46], [6.186, 9.282, 5.818], [2.077, 8.446, 6.581], [9.853, 7.606, 6.148], [4.667, 9.713, 6.206], [6.558, 1.247, 10.88], [4.836, 7.641, 12.462], [2.317, 9.482, 14.821], [6.638, 4.445, 9.185], [0.854, 7.152, 8.778], [8.092, 0.973, 13.533], [7.365, 2.613, 7.453], [8.481, 5.553, 13.286], [4.688, 10.034, 7.795], [3.285, 9.854, 10.036], [9.347, 5.546, 10.838], [0.864, 8.088, 10.053], [1.629, 9.392, 12.076], [10.065, 7.369, 7.775], [2.804, 2.816, 5.174], [7.881, 3.848, 8.37], [5.783, 0.105, 10.106], [8.756, 9.24, 11.795], [1.689, 9.894, 7.185], [1.978, 3.761, 7.451], [9.275, 4.351, 20.118], [6.798, 6.397, 11.204], [3.549, 8.567, 5.905], [7.71, 10.076, 7.842], [2.793, 10.384, 11.494], [10.306, 4.528, 9.98], [2.926, 2.761, 8.32], [8.186, 3.61, 5.156], [1.425, 3.113, 6.066], [5.397, 8.193, 9.925], [7.75, 4.136, 13.84], [8.325, 4.568, 15.452], [6.032, 7.846, 11.423], [5.965, 1.786, 15.715], [6.81, 0.98, 12.507], [0.873, 7.998, 11.67], [9.304, 6.249, 5.412], [7.235, 2.443, 5.83], [7.643, 9.903, 6.231], [7.726, 0.898, 5.54], [7.296, 4.005, 11.995], [0.866, 3.614, 10.786], [0.268, 4.088, 5.496], [0.856, 7.983, 5.597], [7.914, 4.434, 23.7], [9.392, 7.578, 20.018], [1.369, 2.681, 23.324], [10.105, 7.483, 17.228], [7.911, 0.935, 23.696], [-0.102, 9.683, 21.939], [9.284, 7.932, 22.226], [5.168, 6.354, 18.527], [2.738, 6.971, 14.83], [-0.104, 2.684, 21.937], [10.086, 5.705, 18.977], [3.288, 2.464, 18.044], [1.261, 6.768, 19.381], [2.621, 9.689, 21.741], [2.876, 5.456, 17.644], [1.37, 9.682, 23.327], [1.37, 6.181, 23.32], [6.621, 6.182, 23.328], [8.031, 7.446, 15.615], [2.017, 3.521, 17.038], [4.036, 7.934, 22.223], [4.045, 8.609, 14.11], [2.664, 7.934, 23.693], [0.248, 8.624, 18.95], [7.03, 3.302, 16.431], [6.767, 8.229, 19.654], [6.617, 2.682, 23.325], [6.188, 3.952, 14.34], [6.933, 6.27, 19.536], [8.634, 9.073, 16.39], [0.221, 0.933, 23.753], [1.993, 8.627, 17.586], [2.664, 4.432, 23.691], [9.284, 0.932, 22.225], [8.081, 2.709, 19.619], [5.473, 7.936, 23.753], [5.146, 2.681, 21.935], [9.174, 0.11, 12.652], [8.907, 0.935, 20.136], [1.202, -0.249, 19.506], [1.245, 8.012, 15.877], [2.623, 6.184, 21.737], [3.797, 8.032, 20.084], [5.148, 6.184, 21.938], [4.031, 0.932, 22.225], [0.223, 4.435, 23.75], [0.892, 2.028, 16.159], [7.872, 9.683, 21.742], [6.619, 9.682, 23.325], [9.282, 4.433, 22.226], [7.914, 7.932, 23.698], [4.863, 2.866, 19.28], [0.223, 7.93, 23.751], [3.21, 6.208, 19.533], [7.507, 10.064, 19.439], [8.318, 2.603, 17.646], [8.426, 2.522, 13.895], [3.06, 1.64, 14.658], [3.857, 4.407, 20.119], [7.871, 6.182, 21.742], [-0.102, 6.182, 21.931], [5.472, 4.432, 23.75], [4.087, 1.096, 20.127], [0.408, 4.45, 17.737], [4.035, 4.432, 22.221], [5.47, 0.932, 23.751], [2.617, 2.678, 21.738], [2.663, 0.934, 23.701], [6.548, 4.126, 19.74], [7.868, 2.686, 21.741], [5.09, 10.171, 14.738], [5.15, 9.684, 21.932], [1.604, 5.229, 13.916], [5.445, 2.387, 11.079], [-0.127, 9.519, 15.452], [1.045, 0.814, 14.61], [9.144, 9.646, 18.272], [3.16, 9.972, 19.276], [4.568, 5.866, 16.408], [0.969, 2.986, 13.285], [7.845, 0.082, 14.882], [3.212, 3.748, 12.243], [6.457, 1.392, 19.279], [1.556, 6.68, 12.238], [2.873, 4.278, 15.346], [4.729, 1.875, 13.764], [8.241, 5.853, 17.952], [6.284, 0.109, 15.861], [5.468, 3.936, 17.371], [6.87, 9.86, 17.271], [7.215, 8.791, 12.053], [0.181, 6.202, 15.208], [9.037, 6.125, 16.144], [5.07, 4.405, 10.716], [9.202, 3.51, 9.343]]}, "run_times": ["melt and quench of 2 cells with the learned potential PET-MAD, 64 runs (167 atoms): 2,063 to 5,557 s each on 4 vCPUs (AMD EPYC, Intel Xeon).", "r²SCAN relaxation, 128 runs (167 atoms): 404 to 10,695 s each on 16 vCPUs (AMD EPYC, Intel Xeon).", "HSE06 single point, 3 runs (167 atoms): 471 to 1,102 s each on 16 vCPUs (AMD EPYC, Intel Xeon)."]}